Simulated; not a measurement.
{"formula": "RbIO4", "space_group": "I4_1/a", "property": "point defect", "of": {"defect": "C on O's site"}, "method": {"name": "r²SCAN supercell at one k-point, searched from several starting structures in PBEsol, corrected for its size, and set against HSE06's band edges", "program": "VASP 6.6.1, with our DFT code for the band edges and the permittivity, and pydefect 0.10.1 for the correction", "known_error": "Twenty-four acceptors' levels were 0.26 eV from measured ones on average, and mostly too deep; formation energies were 0.5 eV off for Schottky and Frenkel pairs, nearly all in halides, and a like calculation of neutral oxygen vacancies was 0.8 eV off."}, "notes": ["Charges from +2 to −2 were calculated, in a supercell of 60 atoms whose images lie 11.4 Å apart. There, at one mean-value k-point, away from Γ, VASP relaxed 14 defect structures with PBEsol, and then, with r²SCAN, the best at each charge that the defect held. A relaxation stops, often at its first step in the second functional, once it is predicted to gain under 4 meV more in the first or 8 meV in the second, and that gain is counted. One that runs out of steps may have up to 50 meV left. The size correction (after Kumagai and Oba) uses a static permittivity of 4.9 to 5.6 by axis.", "The remaining notes are on the crystal's structure and ground state.", "The gap in r²SCAN is typically 20 to 30% too narrow, by our tests."], "caution": "Some of these results are doubtful; see the notes after them.", "values": {"stable_charges": null, "transition_levels": null, "formation_energy_with_fermi_level_at_valence_band_top_eV": null, "formation_energy_with_fermi_level_in_mid_gap_eV": null}, "structure": {"origin_choice": 2, "cell": {"a": 5.954, "c": 12.894}, "sites": [["Rb", "4a", 0, 0.25, 0.125], ["I", "4b", 0, 0.25, 0.625], ["O", "16f", 0.1263, 0.0386, 0.7027]], "relaxed_in": "r²SCAN", "starting_structure": "a measured one from the Crystallography Open Database"}, "ground_state": {"method": "r²SCAN", "program": "our DFT code", "energy_above_hull_meV_per_atom": 93, "magnetic_order": "none"}, "notes_on_the_results": {"notes": ["The band edges are HSE06's, by our DFT code, 4.6 eV apart. Aligned by the mean electrostatic potential, HSE06's valence-band top lies 0.85 eV below r²SCAN's, and its conduction-band bottom 0.45 eV above r²SCAN's, whose gap is 3.27 eV with the supercell's settings. These values leave out spin–orbit coupling, which hardly changes the ground state's gap. Unless it is said below, a deep level stays put while those edges move, so its depth changes by that edge's shift.", "The defect's levels aren't settled, since at a charge of +2 and −2 the whole cell rearranged. Started from the same rearrangement, the perfect supercell gains nothing that matters in PBEsol, so the rearrangement is the defect's own, and reaches too far for this cell.", "The study goes on without counting those runs of the defect, so none of the numbers below is settled. That leaves no calculated state at a charge of +2, though one there may be stable. It may lie far lower, so any formation energy below may be far too high, and any charge beyond those that were calculated is a guess. As the Fermi level rises through the gap, the defect's charge goes from +1 to 0. (+1/0) lies 1.37 eV above the valence-band top and 3.20 eV below the conduction-band bottom. But one of the defect's orbitals is on the border between those that move with their band edge and those that don't, which leaves its donor level (between 3.20 and 4.04 eV below the conduction-band bottom) and its deepest level (between 0.52 and 1.37 eV from the nearer band edge) unsettled.", "At a charge of 0, it has 1 O at 1.14 Å, where O had 1 I at 1.78 Å (of which 1 I is now 3.75 Å away), and lies 2.3 Å off the site, and 2 O atoms have moved 0.9 to 1.1 Å off their sites. At a charge of +1, with one unpaired electron and 75% of the atoms' spin on six O, it has 1 O at 1.14 Å, where O had 1 I at 1.78 Å (of which 1 I is now 4.13 Å away), and lies 2.5 Å off the site, and one O atom has moved 1.2 Å off its site.", "Formation energy, not settled: 4.57 eV with the Fermi level in mid-gap (3.21 eV at the valence-band top and 4.57 eV at the conduction-band bottom), with chemical potentials, counted from the elements at 0 K, of −4.09 eV for C and 0.00 eV for O, in equilibrium with solid CO₂ from the Materials Project. By these energies the crystal can't form from I₂ and O₂ at 1000 K and 1 bar (−1.06 eV for I and −1.10 eV for O), so, of the growths that its competing phases allow, the one that needs the least of those gases is taken, whether or not it is the best. These energies put the crystal 88 meV per atom above its competing phases of other formulas, so it is taken as level with them, which narrows the chemical potentials' range or fixes them.", "At a charge of +1 the defect can capture an electron from the conduction-band bottom, which frees 3.20 eV. Its luminescence isn't settled, since its level (+1/0) turns on whether one of its orbitals moves with a band edge, which is in doubt, so these numbers are only for information. The atoms then move, by 6.3 amu^½ Å in mass-weighted distance, and give 0.45 eV to phonons, so the emission peaks at 2.74 eV. Of that relaxation, 0.30 eV is the correction for the cell's size, mostly for the ions' polarisation beyond it. The motion and its forces are only those within the cell. By the forces that set off that motion, the phonons' mean energy is 45 meV, and so the Huang–Rhys factor is 10. That makes the band 0.34 eV wide at half its height in the cold, and 0.40 eV at 300 K. The two states' parabolas cross 4.1 eV up, which is the classical barrier to capture without light. Any error in HSE06's gap passes into these energies.", "At a charge of +2 and −2 at least one starting structure didn't settle, or rearranged the whole cell, and is left out.", "These further numbers aren't settled. States at a charge of +2 and −2 aren't counted, since the whole cell rearranged. If they are counted, then by r²SCAN's own states, at +2, +1, 0, −1 and −2, (+2/−2) lies 0.87 eV below the conduction-band bottom. The formation energy in mid-gap is then 1.62 eV, under the conditions of growth that favour the defect most.", "At a charge of 0 and +1 it has moved so far that it is really an interstitial beside a vacancy. Only the nearest neighbours are listed, so longer bonds may be left out."]}, "run_times": {"this_property": ["Our DFT code, r²SCAN single point (12 atoms, 36 k-points): 10 s on 4 vCPUs (Intel Xeon).", "Our DFT code, HSE06 single point with band energies (12 atoms, 32 k-points, bands at 1 k-point): 41 s on 16 vCPUs (Intel Xeon).", "Our DFT code, r²SCAN single point with band energies (12 atoms, 75 k-points, bands at 4 k-points): 18 s on 4 vCPUs (Intel Xeon).", "Our DFT code, r²SCAN DFPT Γ-point phonons, permittivity and Born charges with their ground state (12 atoms, 36 k-points, further k-points of its own for the field's response): 31 s on 16 vCPUs (Intel Xeon).", "pydefect, finite-size charge corrections, 20 runs: 2 to 3 s each on 4 vCPUs (Intel Xeon), summing to 42 s.", "Its runs, timed or not, include those on the perfect crystal, and any on an element, but not those behind its hull of competing phases."]}}